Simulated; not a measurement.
{"formula": "In2Nb3Se4S2", "space_group": "P-6m2", "property": "relaxed structure and formation energy", "method": {"name": "r²SCAN+rVV10", "program": "dft", "known_error": "On layered crystals in our tests, it missed measured formation enthalpies by 0.08 eV per atom and volumes by 1.9% on average. Its competing phases and elements may have used any of our builds. Put on one zero, their energies agreed within 0.13 meV per atom in nine of ten, but about one magnetic run in fifty ended in another state."}, "notes": ["A learned potential took the relaxation's first steps, and DFT finished it. No distortion of lower symmetry was looked for, except any that an order of spins or orbitals brings, so the crystal may be unstable against one.", "The hull is built from a list of measured and predicted phases of these elements, in the same method. Most of those were relaxed by a learned potential and then loosely by DFT, which in a few left the potential's cell as it was.", "In our tests the cohesive energies of 22 transition metals missed by 0.4 eV per atom on average, and a compound carries its elements' errors in proportion.", "The states at the Fermi level are averaged over about 0.1 eV.", "A label such as Nb1 counts that element's sites, in the structure's order.", "The formation energy is relative to fcc In, bcc Nb, trigonal Se and orthorhombic S₈.", "Our list of phases has no other structure of this formula, so none was compared."], "caution": "Some of these results are doubtful; see the notes after them.", "values": {"formation_energy_eV_per_atom": -0.939, "energy_above_hull_meV_per_atom": 55, "cohesive_energy_eV_per_atom": 4.81, "band_gap_eV": 0.0, "states_at_fermi_level_per_eV_per_atom": 0.31, "unenhanced_sommerfeld_coefficient_mJ_per_K2_per_mol_of_atoms": 0.73, "density_g_per_cm3": 6.17, "volume_Å3_per_atom": 21.74, "magnetic_order": "none", "dimensions_of_bonding": 2, "is_polar": false, "nearest_neighbours_Å": {"Nb–S": 2.51, "Nb–Se": 2.59, "In–S": 3.07}, "neighbours": {"In": "3 S at 3.07 Å, 3 Se at 3.31 Å and 6 In at 3.44 Å", "Nb1": "6 Se at 2.60 Å and 6 Nb at 3.44 Å [NbSe₆ trigonal prism]", "Nb2": "3 S at 2.51 Å, 3 Se at 2.59 Å and 6 Nb at 3.44 Å [NbS₃Se₃ trigonal prism]", "Se1": "3 Nb at 2.60 Å and 3 In at 3.31 Å", "Se2": "3 Nb at 2.59 Å", "S": "3 Nb at 2.51 Å and 3 In at 3.07 Å"}, "shortest_distances_of_other_pairs_Å": {"In–Nb": 3.87}, "lowest_mixture_of_other_formulas": [{"formula": "Nb3Se3S", "space_group": "P6_3/m", "share_of_atoms": 0.441, "formation_energy_eV_per_atom": -1.116, "structure_is_by_analogy": true}, {"formula": "InSe", "space_group": "R3m", "share_of_atoms": 0.35, "formation_energy_eV_per_atom": -0.654, "structure_is_from": "the Materials Project"}, {"formula": "Nb2S3", "space_group": "P6_322", "share_of_atoms": 0.105, "formation_energy_eV_per_atom": -1.361, "structure_is_from": "our own calculations"}, {"formula": "InNb6S8", "space_group": "P-3", "share_of_atoms": 0.105, "formation_energy_eV_per_atom": -1.246, "structure_is_by_analogy": true}], "energy_above_that_mixture_meV_per_atom": 55}, "structure": {"cell": {"a": 3.437, "c": 23.38}, "sites": [["In", "2g", 0, 0, 0.1849], ["Nb", "1a", 0, 0, 0], ["Nb", "2g", 0, 0, 0.3506], ["Se", "2h", "1/3", "2/3", 0.0716], ["Se", "2h", "1/3", "2/3", 0.4221], ["S", "2h", "1/3", "2/3", 0.2852]], "relaxed_in": "r²SCAN+rVV10", "before_relaxation": {"source": "a calculated one, made by putting other elements into a structure from the Materials Project or the Crystallography Open Database and relaxing it with the learned potential PET-OMat", "space_group": "P-6m2", "cell": {"a": 3.463, "c": 25.436}, "sites": [["In", "2g", 0, 0, 0.1747], ["Nb", "1a", 0, 0, 0], ["Nb", "2g", 0, 0, 0.3288], ["Se", "2h", "1/3", "2/3", 0.0664], ["Se", "2h", "1/3", "2/3", 0.3956], ["S", "2h", "1/3", "2/3", 0.2686]]}}, "notes_on_the_results": {"notes": ["The crystal's relaxation moved far from the starting structure.", "Through its 3 Se and 3 S, In shares faces with 2 Nb, edges with 6 In, and corners with 12 Nb. Through its 6 Se, Nb1 shares faces with 2 In, edges with 6 Nb, and corners with 12 In. Through its 3 Se and 3 S, Nb2 shares a face with 1 In, edges with 6 Nb, and corners with 6 In.", "The strongest bonds, judged by their lengths, form layers, and the shortest contact between those is Se–Se at 3.64 Å.", "No lower state came from starting with parallel or opposed spins."]}, "run_times": {"relaxation_and_ground_state": ["r²SCAN+rVV10 single point, 10 runs: from 9 s (11 atoms, 200 k-points, light settings) to 4.0 min (22 atoms, 100 k-points, spin-polarised, light settings) on 4 vCPUs, summing to 12 min.", "r²SCAN+rVV10 relaxation, 2 runs (11 atoms): 41 s (588 k-points, 5 steps) and 2.1 min (242 k-points, spin-polarised, 8 steps) on 4 vCPUs (Intel Xeon).", "r²SCAN+rVV10 relaxation, 2 runs (11 atoms, 242 k-points): 5 s (2 steps) and 60 s (spin-polarised, 8 steps) on 16 vCPUs.", "r²SCAN+rVV10 single point with band energies (11 atoms, 288 k-points, bands at 104 k-points): 41 s on 4 vCPUs (Intel Xeon 6975P-C).", "Together these used 77 vCPU-minutes."]}}